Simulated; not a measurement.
{"series": "the step X–H + HF → X–F + H₂ (X is the site's own atom), at the dangling bonds in a stack of SiO₂ on Si(001)", "what_changes": "the site", "about": "These values are gathered from the members' own records, and the series may have further members that aren't given here. A pair of members is compared in the methods that have both. The methods disagree on it if two put it in opposite orders, each by more than any stated margin, and it's otherwise too close to tell if one is within that margin. Signs are counted likewise. A percentage is null where the mean size is within the margin. Agreement between methods doesn't show that they're right.", "quantities": [{"quantity": "the barrier from the start, in eV", "methods_and_checks": ["Plane-wave PAW DFT, with waves that fade out about a cutoff of 510 eV and end at 561, the one k-point (¼, ¼, ¼) and 0.01 eV of Gaussian smearing. A learned potential proposed each route, and r²SCAN and HSE06 each relaxed its ends and its elastic band, unless a member's note says otherwise. The other hybrids are single points on HSE06's path, and the other functionals on r²SCAN's. Each member has its own lowest route, so the partner atoms can differ, as well as what the series changes. A route has a start and an end. Each is this route's own local minimum, with the reactants or the products side by side, and their lowest form can lie well under it. A site alone was relaxed once from the clean stack's structure, with no search for lower forms. Against 10 measured activation energies of H₂'s reaction with dangling bonds and of the H's loss, with zero-point terms, HSE06 was 0.35 eV off on average (16% of their size). That missed our marks, but beat predicting no change between like cases. The others' mean misses were: HISS 0.36 eV (17%), r²SCAN 0.39 eV (18%). At the Si and Ge of a channel, its barriers counted from H₂ in the gas were on average 0.33 eV too low (21%), and its energies to free an H atom 0.48 eV too high (18%). Some of the measured barriers count from H₂ dissolved in the oxide, which could move that first error by 0.1 eV (6%) either way. Those are all in Si, SiGe, SiC or SiO₂, and no other material's, passivant's or step's energy was checked."], "members": [{"member": "a dangling bond on Si, backed by three Si (a centre of the Pb family), at H132, 0.9 Å into the Si from interface 1, Si(001) under SiO₂", "HSE06": 1.5, "HISS": 1.64, "r²SCAN": 1.41, "r²SCAN+rVV10": 1.42, "RPBE": 1.24}, {"member": "a dangling bond on Si, backed by three Si (a model of the Pb1 centre), at H136, 0.6 Å into the Si from interface 2, Si(001) under SiO₂", "note": "In r²SCAN another route's end, with the products placed otherwise, lies 0.17 eV under this one's, so the barrier from there is that much higher.", "HSE06": 1.62, "HISS": 1.76, "r²SCAN": 1.53, "r²SCAN+rVV10": 1.52, "RPBE": 1.39}, {"member": "a dangling bond on Si, backed by two Si and one O, at H133, 1.2 Å into the Si from interface 1, Si(001) under SiO₂", "note": "In r²SCAN another route's start, with the reactants placed otherwise, lies 0.29 eV under this one's, so the barrier from there is that much higher.", "HSE06": 1.03, "HISS": 1.13, "r²SCAN": 1.02, "r²SCAN+rVV10": 1.04, "RPBE": 0.86}], "agreement": {"margin": 0.05, "all methods": {"on_each_member's_sign": {"agree": 3, "disagree": 0}, "on_each_pair's_order": {"agree": 3, "disagree": 0}}, "HISS against HSE06": {"on_each_member's_sign": {"agree": 3, "disagree": 0}, "on_each_pair's_order": {"agree": 3, "disagree": 0}, "mean_difference": 0.127, "mean_absolute_difference_as_percent_of_the_mean_size": 9.2, "mean_absolute_difference_in_changes_between_members_as_percent_of_their_mean_size": 6.8}, "r²SCAN against HSE06": {"on_each_member's_sign": {"agree": 3, "disagree": 0}, "on_each_pair's_order": {"agree": 3, "disagree": 0}, "mean_difference": -0.0633, "mean_absolute_difference_as_percent_of_the_mean_size": 4.6, "mean_absolute_difference_in_changes_between_members_as_percent_of_their_mean_size": 13.6}, "r²SCAN+rVV10 against HSE06": {"on_each_member's_sign": {"agree": 3, "disagree": 0}, "on_each_pair's_order": {"agree": 3, "disagree": 0}, "mean_difference": -0.0567, "mean_absolute_difference_as_percent_of_the_mean_size": 4.6, "mean_absolute_difference_in_changes_between_members_as_percent_of_their_mean_size": 18.6}, "RPBE against HSE06": {"on_each_member's_sign": {"agree": 3, "disagree": 0}, "on_each_pair's_order": {"agree": 3, "disagree": 0}, "mean_difference": -0.22, "mean_absolute_difference_as_percent_of_the_mean_size": 15.9, "mean_absolute_difference_in_changes_between_members_as_percent_of_their_mean_size": 15.3}}}, {"quantity": "the reverse barrier, in eV", "methods_and_checks": ["Plane-wave PAW DFT, with waves that fade out about a cutoff of 510 eV and end at 561, the one k-point (¼, ¼, ¼) and 0.01 eV of Gaussian smearing. A learned potential proposed each route, and r²SCAN and HSE06 each relaxed its ends and its elastic band, unless a member's note says otherwise. The other hybrids are single points on HSE06's path, and the other functionals on r²SCAN's. Each member has its own lowest route, so the partner atoms can differ, as well as what the series changes. A route has a start and an end. Each is this route's own local minimum, with the reactants or the products side by side, and their lowest form can lie well under it. A site alone was relaxed once from the clean stack's structure, with no search for lower forms. Against 10 measured activation energies of H₂'s reaction with dangling bonds and of the H's loss, with zero-point terms, HSE06 was 0.35 eV off on average (16% of their size). That missed our marks, but beat predicting no change between like cases. The others' mean misses were: HISS 0.36 eV (17%), r²SCAN 0.39 eV (18%). At the Si and Ge of a channel, its barriers counted from H₂ in the gas were on average 0.33 eV too low (21%), and its energies to free an H atom 0.48 eV too high (18%). Some of the measured barriers count from H₂ dissolved in the oxide, which could move that first error by 0.1 eV (6%) either way. Those are all in Si, SiGe, SiC or SiO₂, and no other material's, passivant's or step's energy was checked."], "members": [{"member": "a dangling bond on Si, backed by three Si (a centre of the Pb family), at H132, 0.9 Å into the Si from interface 1, Si(001) under SiO₂", "HSE06": 2.24, "HISS": 2.42, "r²SCAN": 2.24, "r²SCAN+rVV10": 2.23, "RPBE": 2.12}, {"member": "a dangling bond on Si, backed by three Si (a model of the Pb1 centre), at H136, 0.6 Å into the Si from interface 2, Si(001) under SiO₂", "note": "In r²SCAN another route's end, with the products placed otherwise, lies 0.17 eV under this one's, so the barrier from there is that much higher.", "HSE06": 1.96, "HISS": 2.14, "r²SCAN": 1.95, "r²SCAN+rVV10": 1.94, "RPBE": 1.75}, {"member": "a dangling bond on Si, backed by two Si and one O, at H133, 1.2 Å into the Si from interface 1, Si(001) under SiO₂", "note": "In r²SCAN another route's start, with the reactants placed otherwise, lies 0.29 eV under this one's, so the barrier from there is that much higher.", "HSE06": 2.34, "HISS": 2.44, "r²SCAN": 2.35, "r²SCAN+rVV10": 2.33, "RPBE": 2.46}], "agreement": {"margin": 0.05, "all methods": {"on_each_member's_sign": {"agree": 3, "disagree": 0}, "on_each_pair's_order": {"agree": 2, "disagree": 0, "too_close_to_tell": 1}}, "HISS against HSE06": {"on_each_member's_sign": {"agree": 3, "disagree": 0}, "on_each_pair's_order": {"agree": 2, "disagree": 0, "too_close_to_tell": 1}, "mean_difference": 0.153, "mean_absolute_difference_as_percent_of_the_mean_size": 7.0, "mean_absolute_difference_in_changes_between_members_as_percent_of_their_mean_size": 21.1}, "r²SCAN against HSE06": {"on_each_member's_sign": {"agree": 3, "disagree": 0}, "on_each_pair's_order": {"agree": 3, "disagree": 0}, "mean_difference": 0.0, "mean_absolute_difference_as_percent_of_the_mean_size": 0.3, "mean_absolute_difference_in_changes_between_members_as_percent_of_their_mean_size": 5.3}, "r²SCAN+rVV10 against HSE06": {"on_each_member's_sign": {"agree": 3, "disagree": 0}, "on_each_pair's_order": {"agree": 3, "disagree": 0}, "mean_difference": -0.0133, "mean_absolute_difference_as_percent_of_the_mean_size": 0.6, "mean_absolute_difference_in_changes_between_members_as_percent_of_their_mean_size": 2.6}, "RPBE against HSE06": {"on_each_member's_sign": {"agree": 3, "disagree": 0}, "on_each_pair's_order": {"agree": 3, "disagree": 0}, "mean_difference": -0.07, "mean_absolute_difference_as_percent_of_the_mean_size": 6.9, "mean_absolute_difference_in_changes_between_members_as_percent_of_their_mean_size": 86.8}}}, {"quantity": "the reaction energy, in eV", "methods_and_checks": ["Plane-wave PAW DFT, with waves that fade out about a cutoff of 510 eV and end at 561, the one k-point (¼, ¼, ¼) and 0.01 eV of Gaussian smearing. A learned potential proposed each route, and r²SCAN and HSE06 each relaxed its ends and its elastic band, unless a member's note says otherwise. The other hybrids are single points on HSE06's path, and the other functionals on r²SCAN's. Each member has its own lowest route, so the partner atoms can differ, as well as what the series changes. A route has a start and an end. Each is this route's own local minimum, with the reactants or the products side by side, and their lowest form can lie well under it. A site alone was relaxed once from the clean stack's structure, with no search for lower forms. Against 10 measured activation energies of H₂'s reaction with dangling bonds and of the H's loss, with zero-point terms, HSE06 was 0.35 eV off on average (16% of their size). That missed our marks, but beat predicting no change between like cases. The others' mean misses were: HISS 0.36 eV (17%), r²SCAN 0.39 eV (18%). At the Si and Ge of a channel, its barriers counted from H₂ in the gas were on average 0.33 eV too low (21%), and its energies to free an H atom 0.48 eV too high (18%). Some of the measured barriers count from H₂ dissolved in the oxide, which could move that first error by 0.1 eV (6%) either way. Those are all in Si, SiGe, SiC or SiO₂, and no other material's, passivant's or step's energy was checked."], "members": [{"member": "a dangling bond on Si, backed by three Si (a centre of the Pb family), at H132, 0.9 Å into the Si from interface 1, Si(001) under SiO₂", "HSE06": -0.74, "HISS": -0.78, "r²SCAN": -0.83, "r²SCAN+rVV10": -0.82, "RPBE": -0.88}, {"member": "a dangling bond on Si, backed by three Si (a model of the Pb1 centre), at H136, 0.6 Å into the Si from interface 2, Si(001) under SiO₂", "note": "In r²SCAN another route's end, with the products placed otherwise, lies 0.17 eV under this one's, so the barrier from there is that much higher.", "HSE06": -0.34, "HISS": -0.38, "r²SCAN": -0.43, "r²SCAN+rVV10": -0.42, "RPBE": -0.35}, {"member": "a dangling bond on Si, backed by two Si and one O, at H133, 1.2 Å into the Si from interface 1, Si(001) under SiO₂", "note": "In r²SCAN another route's start, with the reactants placed otherwise, lies 0.29 eV under this one's, so the barrier from there is that much higher.", "HSE06": -1.31, "HISS": -1.3, "r²SCAN": -1.33, "r²SCAN+rVV10": -1.29, "RPBE": -1.6}], "agreement": {"margin": 0.05, "all methods": {"on_each_member's_sign": {"agree": 3, "disagree": 0}, "on_each_pair's_order": {"agree": 3, "disagree": 0}}, "HISS against HSE06": {"on_each_member's_sign": {"agree": 3, "disagree": 0}, "on_each_pair's_order": {"agree": 3, "disagree": 0}, "mean_difference": -0.0233, "mean_absolute_difference_as_percent_of_the_mean_size": 3.8, "mean_absolute_difference_in_changes_between_members_as_percent_of_their_mean_size": 5.2}, "r²SCAN against HSE06": {"on_each_member's_sign": {"agree": 3, "disagree": 0}, "on_each_pair's_order": {"agree": 3, "disagree": 0}, "mean_difference": -0.0667, "mean_absolute_difference_as_percent_of_the_mean_size": 8.4, "mean_absolute_difference_in_changes_between_members_as_percent_of_their_mean_size": 7.2}, "r²SCAN+rVV10 against HSE06": {"on_each_member's_sign": {"agree": 3, "disagree": 0}, "on_each_pair's_order": {"agree": 3, "disagree": 0}, "mean_difference": -0.0467, "mean_absolute_difference_as_percent_of_the_mean_size": 7.5, "mean_absolute_difference_in_changes_between_members_as_percent_of_their_mean_size": 10.3}, "RPBE against HSE06": {"on_each_member's_sign": {"agree": 3, "disagree": 0}, "on_each_pair's_order": {"agree": 3, "disagree": 0}, "mean_difference": -0.147, "mean_absolute_difference_as_percent_of_the_mean_size": 18.4, "mean_absolute_difference_in_changes_between_members_as_percent_of_their_mean_size": 28.9}}}, {"quantity": "the top's height over the separated reactants, with the site neutral, any molecule in the gas and any carrier at the band edge of Si, in eV", "methods_and_checks": ["Plane-wave PAW DFT, with waves that fade out about a cutoff of 510 eV and end at 561, the one k-point (¼, ¼, ¼) and 0.01 eV of Gaussian smearing. A learned potential proposed each route, and r²SCAN and HSE06 each relaxed its ends and its elastic band, unless a member's note says otherwise. The other hybrids are single points on HSE06's path, and the other functionals on r²SCAN's. Each member has its own lowest route, so the partner atoms can differ, as well as what the series changes. A route has a start and an end. Each is this route's own local minimum, with the reactants or the products side by side, and their lowest form can lie well under it. A site alone was relaxed once from the clean stack's structure, with no search for lower forms. Against 10 measured activation energies of H₂'s reaction with dangling bonds and of the H's loss, with zero-point terms, HSE06 was 0.35 eV off on average (16% of their size). That missed our marks, but beat predicting no change between like cases. The others' mean misses were: HISS 0.36 eV (17%), r²SCAN 0.39 eV (18%). At the Si and Ge of a channel, its barriers counted from H₂ in the gas were on average 0.33 eV too low (21%), and its energies to free an H atom 0.48 eV too high (18%). Some of the measured barriers count from H₂ dissolved in the oxide, which could move that first error by 0.1 eV (6%) either way. Those are all in Si, SiGe, SiC or SiO₂, and no other material's, passivant's or step's energy was checked."], "members": [{"member": "a dangling bond on Si, backed by three Si (a centre of the Pb family), at H132, 0.9 Å into the Si from interface 1, Si(001) under SiO₂", "HSE06": 1.64, "HISS": 1.74, "r²SCAN": 1.38, "r²SCAN+rVV10": 1.23, "RPBE": 1.76}, {"member": "a dangling bond on Si, backed by three Si (a model of the Pb1 centre), at H136, 0.6 Å into the Si from interface 2, Si(001) under SiO₂", "note": "In r²SCAN another route's end, with the products placed otherwise, lies 0.17 eV under this one's, so the barrier from there is that much higher.", "HSE06": 1.66, "HISS": 1.75, "r²SCAN": 1.38, "r²SCAN+rVV10": 1.23, "RPBE": 1.76}, {"member": "a dangling bond on Si, backed by two Si and one O, at H133, 1.2 Å into the Si from interface 1, Si(001) under SiO₂", "note": "In r²SCAN another route's start, with the reactants placed otherwise, lies 0.29 eV under this one's, so the barrier from there is that much higher.", "HSE06": 1.2, "HISS": 1.24, "r²SCAN": 0.98, "r²SCAN+rVV10": 0.83, "RPBE": 1.44}], "agreement": {"margin": 0.05, "all methods": {"on_each_member's_sign": {"agree": 3, "disagree": 0}, "on_each_pair's_order": {"agree": 2, "disagree": 0, "too_close_to_tell": 1}}, "HISS against HSE06": {"on_each_member's_sign": {"agree": 3, "disagree": 0}, "on_each_pair's_order": {"agree": 2, "disagree": 0, "too_close_to_tell": 1}, "mean_difference": 0.0767, "mean_absolute_difference_as_percent_of_the_mean_size": 5.1, "mean_absolute_difference_in_changes_between_members_as_percent_of_their_mean_size": 13.0}, "r²SCAN against HSE06": {"on_each_member's_sign": {"agree": 3, "disagree": 0}, "on_each_pair's_order": {"agree": 2, "disagree": 0, "too_close_to_tell": 1}, "mean_difference": -0.253, "mean_absolute_difference_as_percent_of_the_mean_size": 16.9, "mean_absolute_difference_in_changes_between_members_as_percent_of_their_mean_size": 13.0}, "r²SCAN+rVV10 against HSE06": {"on_each_member's_sign": {"agree": 3, "disagree": 0}, "on_each_pair's_order": {"agree": 2, "disagree": 0, "too_close_to_tell": 1}, "mean_difference": -0.403, "mean_absolute_difference_as_percent_of_the_mean_size": 26.9, "mean_absolute_difference_in_changes_between_members_as_percent_of_their_mean_size": 13.0}, "RPBE against HSE06": {"on_each_member's_sign": {"agree": 3, "disagree": 0}, "on_each_pair's_order": {"agree": 2, "disagree": 0, "too_close_to_tell": 1}, "mean_difference": 0.153, "mean_absolute_difference_as_percent_of_the_mean_size": 10.2, "mean_absolute_difference_in_changes_between_members_as_percent_of_their_mean_size": 30.4}}}, {"quantity": "the reaction energy between the separated reactants and products, in eV", "methods_and_checks": ["Plane-wave PAW DFT, with waves that fade out about a cutoff of 510 eV and end at 561, the one k-point (¼, ¼, ¼) and 0.01 eV of Gaussian smearing. A learned potential proposed each route, and r²SCAN and HSE06 each relaxed its ends and its elastic band, unless a member's note says otherwise. The other hybrids are single points on HSE06's path, and the other functionals on r²SCAN's. Each member has its own lowest route, so the partner atoms can differ, as well as what the series changes. A route has a start and an end. Each is this route's own local minimum, with the reactants or the products side by side, and their lowest form can lie well under it. A site alone was relaxed once from the clean stack's structure, with no search for lower forms. Against 10 measured activation energies of H₂'s reaction with dangling bonds and of the H's loss, with zero-point terms, HSE06 was 0.35 eV off on average (16% of their size). That missed our marks, but beat predicting no change between like cases. The others' mean misses were: HISS 0.36 eV (17%), r²SCAN 0.39 eV (18%). At the Si and Ge of a channel, its barriers counted from H₂ in the gas were on average 0.33 eV too low (21%), and its energies to free an H atom 0.48 eV too high (18%). Some of the measured barriers count from H₂ dissolved in the oxide, which could move that first error by 0.1 eV (6%) either way. Those are all in Si, SiGe, SiC or SiO₂, and no other material's, passivant's or step's energy was checked."], "members": [{"member": "a dangling bond on Si, backed by three Si (a centre of the Pb family), at H132, 0.9 Å into the Si from interface 1, Si(001) under SiO₂", "HSE06": -0.76, "HISS": -0.8, "r²SCAN": -0.96, "r²SCAN+rVV10": -1.0, "RPBE": -0.75}, {"member": "a dangling bond on Si, backed by three Si (a model of the Pb1 centre), at H136, 0.6 Å into the Si from interface 2, Si(001) under SiO₂", "note": "In r²SCAN another route's end, with the products placed otherwise, lies 0.17 eV under this one's, so the barrier from there is that much higher.", "HSE06": -0.73, "HISS": -0.77, "r²SCAN": -0.93, "r²SCAN+rVV10": -0.98, "RPBE": -0.71}, {"member": "a dangling bond on Si, backed by two Si and one O, at H133, 1.2 Å into the Si from interface 1, Si(001) under SiO₂", "note": "In r²SCAN another route's start, with the reactants placed otherwise, lies 0.29 eV under this one's, so the barrier from there is that much higher.", "HSE06": -1.15, "HISS": -1.19, "r²SCAN": -1.34, "r²SCAN+rVV10": -1.39, "RPBE": -1.11}], "agreement": {"margin": 0.05, "all methods": {"on_each_member's_sign": {"agree": 3, "disagree": 0}, "on_each_pair's_order": {"agree": 2, "disagree": 0, "too_close_to_tell": 1}}, "HISS against HSE06": {"on_each_member's_sign": {"agree": 3, "disagree": 0}, "on_each_pair's_order": {"agree": 2, "disagree": 0, "too_close_to_tell": 1}, "mean_difference": -0.04, "mean_absolute_difference_as_percent_of_the_mean_size": 4.5, "mean_absolute_difference_in_changes_between_members_as_percent_of_their_mean_size": 0.0}, "r²SCAN against HSE06": {"on_each_member's_sign": {"agree": 3, "disagree": 0}, "on_each_pair's_order": {"agree": 2, "disagree": 0, "too_close_to_tell": 1}, "mean_difference": -0.197, "mean_absolute_difference_as_percent_of_the_mean_size": 22.3, "mean_absolute_difference_in_changes_between_members_as_percent_of_their_mean_size": 2.4}, "r²SCAN+rVV10 against HSE06": {"on_each_member's_sign": {"agree": 3, "disagree": 0}, "on_each_pair's_order": {"agree": 2, "disagree": 0, "too_close_to_tell": 1}, "mean_difference": -0.243, "mean_absolute_difference_as_percent_of_the_mean_size": 27.7, "mean_absolute_difference_in_changes_between_members_as_percent_of_their_mean_size": 2.4}, "RPBE against HSE06": {"on_each_member's_sign": {"agree": 3, "disagree": 0}, "on_each_pair's_order": {"agree": 2, "disagree": 0, "too_close_to_tell": 1}, "mean_difference": 0.0233, "mean_absolute_difference_as_percent_of_the_mean_size": 2.7, "mean_absolute_difference_in_changes_between_members_as_percent_of_their_mean_size": 7.1}}}]}